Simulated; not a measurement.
{"material": "Cm AlGa₃N₄(010) [wurtzite (11-20)] on I4/m XeIF₇(001)", "family": "junctions of semiconductors and insulators", "design": {"substrate": "XeIF7", "film": "AlGa3N4", "fit": 1}, "method": "One abrupt interface between two stoichiometric slabs in vacuum, at 0 K, with the film strained to the substrate. Indices are on the axes of each space group's standard setting. Each crystal was relaxed beforehand in r²SCAN+rVV10 in VASP. The learned potential PET-MAD ranked its faces and endings, and with D3 chose the arrangement, and but for magnetic metals and some other magnets set the film's thinning and inner displacements and each slab's far face, which DFT holds as they are. r²SCAN+rVV10 in our DFT code (PAW, 480 eV, dipole correction) relaxed up to 6 Å on each side of the interface, and the same atoms of each slab alone, for up to three pairs of endings. The values are those of the pair with the highest work of separation less the cost of its two cuts, which is the potential's less what the bare slabs gain in DFT. Band edges are those of the unstrained bulk crystals in HSE06, plus any spin–orbit shift from r²SCAN in VASP, lined up by the atoms' potentials in each slab's middle, and followed to the interface along any field there.", "check_against_measurements": {"summary": "The valence offsets were compared with published measurements on 103 pairs, whatever face was measured, and the conduction offsets on 40, many of them derived from measured gaps. They were 0.91 and 0.93 eV off (root mean square). Half of the valence offsets were within 0.38 eV, but 19 missed by over 1 eV, and the worst by 3.9 eV. Sorted afterwards, those with a face that is said to be made neutral by a partly filled plane, or with a warning of a field, did no better than predicting no change, and those with a gap of over 6 eV were about 1.2 eV off. The work and the dipole are unchecked. About a fifth of the library was added after this comparison: most of its magnets, ordered alloys and semimetals, every crystal of over 24 atoms, and those with Pr, Nd or a noble gas.", "properties": {"valence offset": {"bar": "missed, with a mean error in a change of 0.92 eV, against a bar of 0.35 and 1.76 for predicting no change", "least_change_taken_as_resolved": "0.95 eV"}, "conduction offset": {"bar": "missed, with a mean error in a change of 0.70 eV, against a bar of 0.35 and 1.42 for predicting no change", "least_change_taken_as_resolved": "0.95 eV"}}}, "known_limit": "Our DFT code often warns that a k-mesh, which is shifted off Γ, lacks the crystal's symmetry. For 107 bulk crystals with that warning, the HSE06 gaps were within 0.1 eV of VASP's. Its effect on the slabs is untested.", "warnings": ["AlGa₃N₄ is a small ordered cell, which stands for a crystal whose mixed atoms are usually disordered. Its gap and band edges may differ from a random one's by a few tenths of an eV.", "Nothing tests how far the two crystals would react in time, or whether this interface could be grown. Other faces, endings or oxygen contents can give very different values."], "caution": "Some of these results are doubtful; see the notes after them.", "substrate": {"formula": "XeIF7", "space_group": "I4/m", "lattice_lengths_A": [7.415, 7.415, 10.536], "face": "(001)", "cells_in_the_ending": 1, "outer_planes_before_relaxing": "F, F₄ at 1.5 Å, I at 1.8 Å", "on_the_relaxed_bare_face": "each element's outermost atom lies at a depth of 0.0 Å for F, 1.8 Å for I and 4.1 Å for Xe", "hse06_gap_eV": 4.69, "r2scan_rvv10_gap_without_spin_orbit_coupling_eV": 3.56, "spin_orbit_coupling_included": true, "bare_ionisation_energy_eV": 10.29, "bare_electron_affinity_eV": 5.6}, "film": {"formula": "AlGa3N4", "space_group": "Cm", "lattice_lengths_A": [11.642, 3.161, 5.475], "face": "(010)", "cells_in_the_ending": 1, "outer_planes_before_relaxing": "AlGa₃N₄, AlGa₃N₄ at 1.6 Å", "on_the_relaxed_bare_face": "each element's outermost atom lies at a depth of 0.0 Å for N, 0.2 Å for Ga and 0.3 Å for Al", "note": "The lattice lengths are the unstrained crystal's, and the bare levels the strained film's.", "hse06_gap_eV": 3.73, "r2scan_rvv10_gap_without_spin_orbit_coupling_eV": 2.87, "spin_orbit_coupling_included": true, "bare_ionisation_energy_eV": 6.66, "bare_electron_affinity_eV": 2.93}, "fit": "2 cells of AlGa₃N₄(010) on 2 of XeIF₇(001), with [001] along [110], in 110.0 Å² and 336 atoms; the film is strained by +2.1% and −4.2% in the plane and +1.2% along its normal", "values": {"valence_offset_eV": 3.29, "conduction_offset_eV": 2.33, "work_of_separation_J_per_m2": 0.19, "shortest_distance_across_A": 1.92, "interface_dipole_eV": -0.34, "alignment": "staggered (type II), with the lower conduction edge in XeIF₇ and the higher valence edge in AlGa₃N₄"}, "standard_errors": {}, "definitions": {"valence_offset_eV": "The film's valence edge less the substrate's.", "conduction_offset_eV": "The film's conduction edge less the substrate's.", "work_of_separation_J_per_m2": "The energy to part the interface into two relaxed slabs, with the film still strained.", "shortest_distance_across_A": "The shortest distance between an atom of the substrate and one of the film.", "interface_dipole_eV": "How far joining raises the film's levels against the substrate's, from where a common vacuum level puts them."}, "search": ["the learned potential PET-MAD, with D3's dispersion, relaxed 32 placings, and has a work of separation of 0.46 J/m² for this one", "XeIF₇ ends, before relaxing and in one cell of its face, in F, F₄ at 1.5 Å, I at 1.8 Å", "AlGa₃N₄ ends, before relaxing and in one cell of its face, in AlGa₃N₄, AlGa₃N₄ at 1.6 Å", "AlGa₃N₄'s indices are on its ordered cell's axes, and its (010) is the (11-20) face of its parent wurtzite"], "other_endings": [], "bonding": "shortest distance across 1.92 Å (Al–F, the film's atom first); contacts within 1.17 times their covalent radii and 0.7 Å of both atoms' shortest: Al–F 0.9 per nm² at 1.92 Å", "structure": {"cell_A": [[7.415, 7.415, 0.0], [-7.415, 7.415, 0.0], [0.0, 0.0, 57.6]], "symbols": "F F F F F I Xe Xe F F F F F I F F F F F F F F I F Xe Xe F F F F F I F F F F F F F F I F Xe Xe F F F F F I F F F F F F F F I F Xe Xe F F F F I F F F F F F F F F F I Xe Xe F F F F F I F F F F F F F F I F Xe Xe F F F F F I F F F F F F F F I F Xe Xe F F F F F I F F F F F F F F I F Xe Xe F F F F I F F F F F Ga Ga Ga Al N N N N Ga Ga Ga Al N N N N Ga Ga Ga Al N N N N Ga Ga Ga Al N N N N Ga Ga Ga Al N N N N Ga Ga Ga Al N N N N Ga Ga Ga Al N N N N Ga Ga Ga Al N N N N Ga Ga Ga Al N N N N Ga Ga Ga Al N N N N Ga Ga Ga Al N N N N Ga Ga Ga Al N N N N Ga Ga Ga Al N N N N Ga Ga Ga Al N N N N Ga Ga Ga Al N N N N Ga Ga Ga Al N N N N Ga Ga Ga Al N N N N Ga Ga Ga Al N N N N Ga Ga Ga Al N N N N Ga Ga Ga Al N N N N Ga Ga Ga Al N N N N Ga Ga Ga Al N N N N Ga Ga Ga Al N N N N Ga Ga Ga Al N N N N", "substrate_atoms": 144, "positions_from_the_learned_potential_A": [[-3.69, 11.12, 7.23], [1.91, 4.25, 8.78], [4.26, 5.51, 8.8], [-1.88, 10.57, 8.8], [-4.24, 9.3, 8.78], [-3.7, 11.11, 9.08], [0.02, 3.71, 11.38], [-3.69, 7.41, 11.39], [-1.84, 11.93, 11.38], [1.89, 2.91, 11.37], [-2.89, 9.28, 11.38], [2.92, 5.56, 11.37], [-7.41, 7.41, 12.6], [3.71, 3.71, 13.58], [-1.88, 10.64, 13.9], [-4.19, 9.3, 13.89], [1.89, 4.19, 13.9], [4.19, 5.53, 13.91], [-1.82, 7.89, 14.14], [0.47, 1.82, 14.15], [1.83, 6.95, 14.15], [-0.48, 13.01, 14.15], [0.0, 0.0, 14.48], [3.71, 3.71, 15.44], [-3.71, 7.42, 16.68], [-0.0, 3.71, 16.68], [-5.59, 8.2, 16.68], [5.59, 6.63, 16.68], [0.79, 5.59, 16.68], [-0.79, 9.24, 16.68], [3.71, 3.71, 17.91], [0.0, 0.0, 18.87], [1.81, 6.94, 19.2], [-0.48, 13.02, 19.2], [-1.81, 7.9, 19.2], [0.48, 1.81, 19.2], [1.9, 4.19, 19.42], [4.19, 5.52, 19.42], [-1.9, 10.64, 19.42], [-4.19, 9.32, 19.42], [3.71, 3.71, 19.75], [0.0, 0.0, 20.71], [0.0, 3.71, 21.94], [-3.71, 7.42, 21.94], [-1.88, 11.91, 21.94], [1.88, 2.92, 21.94], [-2.92, 9.29, 21.94], [2.92, 5.54, 21.94], [0.0, 0.0, 23.18], [3.71, 3.71, 24.14], [-1.89, 10.64, 24.48], [-4.2, 9.31, 24.48], [1.89, 4.19, 24.5], [4.18, 5.52, 24.51], [-1.83, 7.9, 24.73], [0.48, 1.83, 24.73], [1.82, 6.94, 24.74], [-0.48, 13.0, 24.73], [7.41, 7.41, 25.03], [-3.7, 11.11, 26.03], [-3.7, 7.43, 27.22], [-0.01, 3.72, 27.23], [-5.6, 8.2, 27.27], [5.59, 6.64, 27.27], [0.77, 5.62, 27.31], [-0.78, 9.22, 27.28], [-7.4, 7.41, 29.28], [1.69, 6.87, 29.8], [-0.59, 13.06, 29.7], [-1.79, 8.02, 29.7], [0.6, 1.76, 29.72], [-7.39, 7.41, 31.28], [-3.69, 3.7, 7.23], [1.91, 11.67, 8.78], [-3.15, 5.51, 8.8], [-1.88, 3.15, 8.8], [3.18, 9.3, 8.78], [3.72, 11.11, 9.08], [0.02, 11.12, 11.38], [3.72, 7.41, 11.39], [-1.84, 4.51, 11.38], [1.89, 10.32, 11.37], [4.52, 9.28, 11.38], [-4.5, 5.56, 11.37], [0.01, 7.41, 12.6], [-3.71, 3.71, 13.58], [-1.88, 3.22, 13.9], [3.23, 9.3, 13.89], [1.89, 11.6, 13.9], [-3.23, 5.53, 13.91], [5.6, 7.89, 14.14], [0.47, 9.24, 14.15], [-5.59, 6.95, 14.15], [-0.48, 5.59, 14.15], [0.0, 7.42, 14.48], [3.71, 11.12, 15.44], [3.71, 7.42, 16.68], [0.0, 11.12, 16.68], [1.83, 8.2, 16.68], [-1.83, 6.63, 16.68], [0.79, 13.0, 16.68], [-0.79, 1.83, 16.68], [-3.71, 3.71, 17.91], [0.0, 7.42, 18.87], [-5.61, 6.94, 19.2], [-0.48, 5.61, 19.2], [5.61, 7.9, 19.2], [0.48, 9.22, 19.2], [1.9, 11.6, 19.42], [-3.23, 5.52, 19.42], [-1.9, 3.23, 19.42], [3.23, 9.32, 19.42], [-3.71, 3.71, 19.75], [0.0, 7.42, 20.71], [-0.0, 11.12, 21.94], [3.71, 7.42, 21.94], [-1.88, 4.5, 21.94], [1.88, 10.33, 21.94], [4.5, 9.29, 21.94], [-4.5, 5.54, 21.94], [0.0, 7.42, 23.18], [-3.71, 3.71, 24.14], [-1.89, 3.22, 24.48], [3.22, 9.3, 24.48], [1.89, 11.6, 24.5], [-3.22, 5.52, 24.5], [5.59, 7.9, 24.73], [0.47, 9.24, 24.73], [-5.59, 6.94, 24.73], [-0.48, 5.58, 24.73], [-0.01, 7.41, 25.03], [3.71, 11.11, 26.03], [3.7, 7.42, 27.24], [0.01, 11.12, 27.22], [1.8, 8.19, 27.33], [-1.8, 6.65, 27.28], [0.78, 13.01, 27.27], [-0.78, 1.82, 27.26], [-0.03, 7.45, 29.23], [-5.64, 6.83, 29.74], [-0.63, 5.7, 29.72], [5.67, 8.01, 29.71], [0.52, 9.18, 29.76], [-0.08, 7.45, 31.38], [-2.33, 2.55, 50.13], [-3.19, 5.41, 50.11], [-6.05, 6.23, 50.13], [0.53, 1.67, 50.09], [3.64, 11.08, 50.27], [-4.31, 6.84, 50.37], [7.38, 7.39, 50.33], [-0.57, 3.05, 50.32], [-0.51, 11.61, 48.77], [6.29, 7.26, 48.76], [-0.5, 4.17, 48.76], [2.59, 10.96, 48.74], [1.76, 1.82, 48.7], [4.93, 8.67, 48.73], [1.82, 9.27, 48.72], [1.26, 12.34, 48.73], [5.04, 9.75, 47.11], [-2.98, 5.42, 47.1], [1.34, 13.44, 47.1], [0.73, 1.7, 47.1], [3.59, 11.09, 47.12], [-4.34, 6.83, 47.14], [7.37, 7.41, 47.12], [-0.6, 3.08, 47.13], [-0.52, 11.6, 45.52], [6.29, 7.27, 45.53], [-0.52, 4.16, 45.53], [2.59, 10.97, 45.53], [1.75, 1.82, 45.53], [4.93, 8.67, 45.52], [1.81, 9.27, 45.53], [1.25, 12.34, 45.53], [5.04, 9.74, 43.93], [-2.98, 5.41, 43.93], [1.34, 13.43, 43.93], [0.74, 1.7, 43.93], [3.6, 11.09, 43.93], [-4.34, 6.82, 43.93], [7.37, 7.41, 43.93], [-0.6, 3.07, 43.93], [-0.52, 11.6, 42.33], [6.29, 7.27, 42.33], [-0.52, 4.16, 42.33], [2.59, 10.97, 42.33], [1.75, 1.82, 42.33], [4.93, 8.67, 42.33], [1.81, 9.27, 42.33], [1.25, 12.34, 42.33], [5.04, 9.74, 40.73], [-2.98, 5.41, 40.73], [1.34, 13.43, 40.73], [0.74, 1.7, 40.73], [3.6, 11.09, 40.73], [-4.34, 6.82, 40.73], [7.37, 7.41, 40.73], [-0.6, 3.07, 40.73], [-0.52, 11.6, 39.13], [6.29, 7.27, 39.13], [-0.52, 4.16, 39.13], [2.59, 10.97, 39.13], [1.75, 1.82, 39.13], [4.93, 8.67, 39.13], [1.81, 9.27, 39.13], [1.25, 12.34, 39.13], [5.04, 9.75, 37.53], [-2.98, 5.42, 37.52], [1.33, 13.43, 37.52], [0.73, 1.7, 37.54], [3.6, 11.1, 37.55], [-4.34, 6.81, 37.54], [7.38, 7.41, 37.54], [-0.6, 3.07, 37.54], [-0.52, 11.6, 35.94], [6.29, 7.27, 35.93], [-0.51, 4.17, 35.95], [2.59, 10.97, 35.96], [1.74, 1.82, 35.96], [4.93, 8.68, 35.94], [1.82, 9.26, 35.95], [1.25, 12.34, 35.94], [5.06, 9.75, 34.29], [-2.96, 5.43, 34.29], [1.35, 13.44, 34.3], [0.73, 1.68, 34.33], [3.64, 11.1, 34.38], [-4.34, 6.8, 34.35], [7.37, 7.41, 34.33], [-0.59, 3.06, 34.34], [-0.48, 11.81, 32.92], [6.14, 7.26, 32.81], [-0.49, 4.37, 32.92], [2.42, 10.94, 32.98], [-5.6, 9.22, 32.84], [4.97, 8.69, 32.71], [1.87, 9.25, 32.78], [1.29, 12.3, 32.77], [1.37, 6.25, 50.13], [0.52, 9.12, 50.11], [-2.34, 9.94, 50.13], [4.24, 5.38, 50.09], [-0.07, 7.37, 50.27], [-0.61, 10.55, 50.37], [3.68, 3.68, 50.33], [3.13, 6.76, 50.32], [-4.21, 7.9, 48.77], [2.58, 3.56, 48.76], [3.21, 7.88, 48.76], [-1.12, 7.25, 48.74], [5.46, 5.53, 48.7], [1.22, 4.96, 48.73], [-1.89, 5.56, 48.72], [-2.44, 8.63, 48.73], [1.33, 6.04, 47.11], [0.72, 9.13, 47.1], [-2.37, 9.73, 47.1], [4.44, 5.41, 47.1], [-0.11, 7.39, 47.12], [-0.63, 10.54, 47.14], [3.66, 3.7, 47.12], [3.11, 6.79, 47.13], [-4.23, 7.89, 45.52], [2.58, 3.56, 45.53], [3.19, 7.87, 45.53], [-1.12, 7.26, 45.53], [5.46, 5.53, 45.53], [1.22, 4.96, 45.52], [-1.9, 5.56, 45.53], [-2.45, 8.63, 45.53], [1.33, 6.04, 43.93], [0.73, 9.12, 43.93], [-2.37, 9.72, 43.93], [4.44, 5.41, 43.93], [-0.11, 7.38, 43.93], [-0.63, 10.53, 43.93], [3.67, 3.71, 43.93], [3.11, 6.78, 43.93], [-4.23, 7.89, 42.33], [2.58, 3.56, 42.33], [3.19, 7.87, 42.33], [-1.12, 7.26, 42.33], [5.46, 5.53, 42.33], [1.22, 4.96, 42.33], [-1.9, 5.56, 42.33], [-2.45, 8.63, 42.33], [1.33, 6.04, 40.73], [0.73, 9.12, 40.73], [-2.37, 9.72, 40.73], [4.44, 5.41, 40.73], [-0.11, 7.38, 40.73], [-0.63, 10.53, 40.73], [3.67, 3.71, 40.73], [3.11, 6.78, 40.73], [-4.23, 7.89, 39.13], [2.58, 3.56, 39.13], [3.19, 7.87, 39.13], [-1.12, 7.26, 39.13], [5.46, 5.53, 39.13], [1.22, 4.96, 39.13], [-1.9, 5.56, 39.13], [-2.45, 8.63, 39.13], [1.33, 6.04, 37.52], [0.73, 9.12, 37.53], [-2.37, 9.72, 37.53], [4.44, 5.41, 37.53], [-0.11, 7.39, 37.54], [-0.63, 10.53, 37.54], [3.67, 3.7, 37.55], [3.11, 6.78, 37.54], [-4.23, 7.89, 35.95], [2.58, 3.56, 35.96], [3.2, 7.87, 35.95], [-1.11, 7.26, 35.92], [5.45, 5.53, 35.95], [1.23, 4.97, 35.93], [-1.89, 5.56, 35.95], [-2.45, 8.63, 35.94], [1.34, 6.05, 34.29], [0.73, 9.1, 34.29], [-2.35, 9.71, 34.29], [4.45, 5.4, 34.32], [-0.1, 7.38, 34.33], [-0.62, 10.51, 34.34], [3.69, 3.7, 34.36], [3.12, 6.76, 34.34], [-4.17, 8.09, 32.93], [2.39, 3.54, 32.96], [3.25, 8.08, 32.93], [-1.21, 7.25, 32.75], [5.5, 5.51, 32.81], [1.26, 4.95, 32.72], [-1.88, 5.54, 32.75], [-2.43, 8.6, 32.76]], "relaxed_positions_A": [[-3.69, 11.12, 7.23], [1.91, 4.25, 8.78], [4.26, 5.51, 8.8], [-1.88, 10.57, 8.8], [-4.24, 9.3, 8.78], [-3.7, 11.11, 9.08], [0.02, 3.71, 11.38], [-3.69, 7.41, 11.39], [-1.84, 11.93, 11.38], [1.89, 2.91, 11.37], [-2.89, 9.28, 11.38], [2.92, 5.56, 11.37], [-7.41, 7.41, 12.6], [3.71, 3.71, 13.58], [-1.88, 10.64, 13.9], [-4.19, 9.3, 13.89], [1.89, 4.19, 13.9], [4.19, 5.53, 13.91], [-1.82, 7.89, 14.14], [0.47, 1.82, 14.15], [1.83, 6.95, 14.15], [-0.48, 13.01, 14.15], [0.0, 0.0, 14.48], [3.71, 3.71, 15.44], [-3.71, 7.42, 16.68], [0.0, 3.71, 16.68], [-5.59, 8.2, 16.68], [5.59, 6.63, 16.68], [0.79, 5.59, 16.68], [-0.79, 9.24, 16.68], [3.71, 3.71, 17.91], [0.0, 0.0, 18.87], [1.81, 6.94, 19.2], [-0.48, 13.02, 19.2], [-1.81, 7.9, 19.2], [0.48, 1.81, 19.2], [1.9, 4.19, 19.42], [4.19, 5.52, 19.42], [-1.9, 10.64, 19.42], [-4.19, 9.32, 19.42], [3.71, 3.71, 19.75], [0.0, 0.0, 20.71], [0.0, 3.71, 21.94], [-3.71, 7.42, 21.94], [-1.88, 11.91, 21.94], [1.88, 2.92, 21.94], [-2.92, 9.29, 21.94], [2.92, 5.54, 21.94], [0.0, 0.0, 23.18], [3.71, 3.71, 24.14], [-1.9, 10.65, 24.47], [-4.19, 9.31, 24.46], [1.9, 4.19, 24.47], [4.19, 5.52, 24.47], [-1.81, 7.89, 24.69], [0.48, 1.81, 24.69], [1.82, 6.94, 24.69], [-0.48, 13.02, 24.69], [7.42, 7.41, 25.02], [-3.71, 11.12, 26.0], [-3.69, 7.42, 27.2], [0.0, 3.71, 27.21], [-5.58, 8.21, 27.19], [5.62, 6.63, 27.2], [0.79, 5.6, 27.25], [-0.77, 9.2, 27.24], [-7.34, 7.4, 29.34], [1.76, 6.93, 29.85], [-0.49, 13.04, 29.71], [-1.79, 7.93, 29.71], [0.63, 1.77, 29.67], [-7.32, 7.42, 31.22], [-3.69, 3.7, 7.23], [1.91, 11.67, 8.78], [-3.15, 5.51, 8.8], [-1.88, 3.15, 8.8], [3.18, 9.3, 8.78], [3.72, 11.11, 9.08], [0.02, 11.12, 11.38], [3.72, 7.41, 11.39], [-1.84, 4.51, 11.38], [1.89, 10.32, 11.37], [4.52, 9.28, 11.38], [-4.5, 5.56, 11.37], [0.01, 7.41, 12.6], [-3.71, 3.71, 13.58], [-1.88, 3.22, 13.9], [3.23, 9.3, 13.89], [1.89, 11.6, 13.9], [-3.23, 5.53, 13.91], [5.6, 7.89, 14.14], [0.47, 9.24, 14.15], [-5.59, 6.95, 14.15], [-0.48, 5.59, 14.15], [0.0, 7.42, 14.48], [3.71, 11.12, 15.44], [3.71, 7.42, 16.68], [0.0, 11.12, 16.68], [1.83, 8.2, 16.68], [-1.83, 6.63, 16.68], [0.79, 13.0, 16.68], [-0.79, 1.83, 16.68], [-3.71, 3.71, 17.91], [0.0, 7.42, 18.87], [-5.61, 6.94, 19.2], [-0.48, 5.61, 19.2], [5.61, 7.9, 19.2], [0.48, 9.22, 19.2], [1.9, 11.6, 19.42], [-3.23, 5.52, 19.42], [-1.9, 3.23, 19.42], [3.23, 9.32, 19.42], [-3.71, 3.71, 19.75], [0.0, 7.42, 20.71], [0.0, 11.12, 21.94], [3.71, 7.42, 21.94], [-1.88, 4.5, 21.94], [1.88, 10.33, 21.94], [4.5, 9.29, 21.94], [-4.5, 5.54, 21.94], [0.0, 7.42, 23.18], [-3.71, 3.71, 24.14], [-1.9, 3.23, 24.47], [3.23, 9.31, 24.47], [1.9, 11.6, 24.47], [-3.23, 5.52, 24.46], [5.6, 7.88, 24.7], [0.48, 9.23, 24.69], [-5.6, 6.94, 24.68], [-0.47, 5.6, 24.7], [0.0, 7.42, 25.02], [3.71, 11.13, 26.0], [3.72, 7.41, 27.23], [0.02, 11.11, 27.21], [1.81, 8.2, 27.27], [-1.79, 6.63, 27.23], [0.83, 13.0, 27.19], [-0.78, 1.82, 27.19], [-0.0, 7.43, 29.37], [-5.55, 6.85, 29.69], [-0.54, 5.65, 29.76], [5.72, 7.96, 29.71], [0.49, 9.2, 29.77], [-0.08, 7.44, 31.33], [-2.34, 2.55, 50.14], [-3.2, 5.42, 50.12], [-6.05, 6.24, 50.13], [0.53, 1.68, 50.1], [3.63, 11.09, 50.27], [-4.32, 6.85, 50.38], [7.38, 7.4, 50.33], [-0.58, 3.06, 50.33], [-0.51, 11.62, 48.77], [6.28, 7.27, 48.76], [-0.51, 4.18, 48.77], [2.58, 10.97, 48.74], [1.75, 1.83, 48.71], [4.93, 8.68, 48.73], [1.81, 9.28, 48.72], [1.26, 12.35, 48.74], [5.03, 9.76, 47.11], [-2.99, 5.43, 47.11], [1.33, 13.45, 47.11], [0.72, 1.71, 47.11], [3.59, 11.1, 47.12], [-4.34, 6.84, 47.14], [7.36, 7.42, 47.13], [-0.61, 3.09, 47.13], [-0.53, 11.61, 45.53], [6.28, 7.28, 45.53], [-0.52, 4.17, 45.53], [2.58, 10.98, 45.53], [1.74, 1.83, 45.53], [4.92, 8.68, 45.53], [1.81, 9.28, 45.53], [1.25, 12.35, 45.53], [5.03, 9.75, 43.93], [-2.99, 5.42, 43.93], [1.33, 13.44, 43.93], [0.73, 1.71, 43.93], [3.6, 11.1, 43.93], [-4.35, 6.83, 43.93], [7.37, 7.42, 43.93], [-0.61, 3.08, 43.93], [-0.53, 11.61, 42.33], [6.28, 7.28, 42.33], [-0.52, 4.17, 42.33], [2.58, 10.98, 42.33], [1.74, 1.83, 42.33], [4.92, 8.68, 42.33], [1.81, 9.28, 42.33], [1.25, 12.35, 42.33], [5.03, 9.75, 40.73], [-2.99, 5.42, 40.73], [1.33, 13.44, 40.73], [0.73, 1.71, 40.73], [3.6, 11.1, 40.73], [-4.35, 6.83, 40.73], [7.37, 7.42, 40.73], [-0.61, 3.08, 40.73], [-0.53, 11.61, 39.13], [6.28, 7.28, 39.13], [-0.52, 4.17, 39.13], [2.58, 10.98, 39.13], [1.74, 1.83, 39.13], [4.92, 8.68, 39.13], [1.81, 9.28, 39.13], [1.25, 12.35, 39.13], [5.03, 9.75, 37.53], [-2.98, 5.43, 37.53], [1.33, 13.44, 37.53], [0.73, 1.71, 37.54], [3.6, 11.1, 37.55], [-4.35, 6.83, 37.54], [7.37, 7.42, 37.54], [-0.61, 3.08, 37.54], [-0.53, 11.61, 35.94], [6.29, 7.28, 35.95], [-0.52, 4.17, 35.95], [2.58, 10.98, 35.96], [1.74, 1.83, 35.95], [4.93, 8.69, 35.93], [1.81, 9.27, 35.94], [1.25, 12.35, 35.94], [5.05, 9.76, 34.29], [-2.97, 5.42, 34.3], [1.34, 13.44, 34.29], [0.73, 1.7, 34.32], [3.61, 11.11, 34.37], [-4.34, 6.81, 34.34], [7.38, 7.42, 34.34], [-0.6, 3.07, 34.33], [-0.49, 11.81, 32.91], [6.1, 7.28, 32.9], [-0.5, 4.37, 32.91], [2.4, 10.95, 32.97], [-5.62, 9.24, 32.81], [4.95, 8.7, 32.69], [1.83, 9.26, 32.75], [1.27, 12.32, 32.74], [1.37, 6.26, 50.14], [0.51, 9.13, 50.12], [-2.35, 9.95, 50.13], [4.24, 5.39, 50.1], [-0.08, 7.38, 50.27], [-0.61, 10.56, 50.38], [3.67, 3.69, 50.33], [3.13, 6.77, 50.33], [-4.22, 7.91, 48.77], [2.57, 3.57, 48.76], [3.2, 7.88, 48.77], [-1.13, 7.26, 48.74], [5.46, 5.54, 48.71], [1.22, 4.97, 48.73], [-1.89, 5.57, 48.72], [-2.45, 8.64, 48.74], [1.33, 6.05, 47.11], [0.72, 9.14, 47.11], [-2.38, 9.74, 47.11], [4.43, 5.42, 47.11], [-0.12, 7.4, 47.12], [-0.64, 10.55, 47.14], [3.66, 3.71, 47.13], [3.1, 6.8, 47.13], [-4.23, 7.9, 45.53], [2.58, 3.57, 45.53], [3.18, 7.88, 45.53], [-1.12, 7.27, 45.53], [5.45, 5.54, 45.53], [1.21, 4.97, 45.53], [-1.9, 5.57, 45.53], [-2.46, 8.64, 45.53], [1.33, 6.05, 43.93], [0.72, 9.13, 43.93], [-2.38, 9.73, 43.93], [4.44, 5.42, 43.93], [-0.11, 7.39, 43.93], [-0.64, 10.54, 43.93], [3.66, 3.72, 43.93], [3.1, 6.79, 43.93], [-4.23, 7.9, 42.33], [2.58, 3.57, 42.33], [3.18, 7.88, 42.33], [-1.12, 7.27, 42.33], [5.45, 5.54, 42.33], [1.21, 4.97, 42.33], [-1.9, 5.57, 42.33], [-2.46, 8.64, 42.33], [1.33, 6.05, 40.73], [0.72, 9.13, 40.73], [-2.38, 9.73, 40.73], [4.44, 5.42, 40.73], [-0.11, 7.39, 40.73], [-0.64, 10.54, 40.73], [3.66, 3.72, 40.73], [3.1, 6.79, 40.73], [-4.23, 7.9, 39.13], [2.58, 3.57, 39.13], [3.18, 7.88, 39.13], [-1.12, 7.27, 39.13], [5.45, 5.54, 39.13], [1.21, 4.97, 39.13], [-1.9, 5.57, 39.13], [-2.46, 8.64, 39.13], [1.32, 6.05, 37.53], [0.72, 9.14, 37.53], [-2.37, 9.73, 37.53], [4.44, 5.42, 37.54], [-0.11, 7.4, 37.54], [-0.64, 10.53, 37.54], [3.67, 3.71, 37.54], [3.1, 6.78, 37.54], [-4.24, 7.9, 35.95], [2.58, 3.57, 35.95], [3.19, 7.88, 35.95], [-1.12, 7.27, 35.94], [5.45, 5.54, 35.95], [1.22, 4.98, 35.93], [-1.9, 5.56, 35.94], [-2.46, 8.64, 35.94], [1.33, 6.05, 34.28], [0.72, 9.12, 34.3], [-2.36, 9.72, 34.29], [4.44, 5.4, 34.32], [-0.11, 7.39, 34.33], [-0.63, 10.52, 34.33], [3.68, 3.71, 34.35], [3.11, 6.78, 34.33], [-4.19, 8.1, 32.92], [2.39, 3.56, 32.95], [3.22, 8.08, 32.92], [-1.25, 7.24, 32.84], [5.49, 5.53, 32.8], [1.24, 4.97, 32.69], [-1.9, 5.54, 32.74], [-2.44, 8.61, 32.75]], "largest_force_eV_per_A": 0.068}, "notes_on_the_results": {"warnings": ["The joined cell has next to no gap in r²SCAN, so the offsets depend on how the states there are filled.", "XeIF₇ relaxed to a volume 10% under that of the measured structure from which it started.", "This crystal is an adduct of XeF₂ and IF₅ molecules."]}, "run_times": ["structure search with the learned potential PET-MAD and D3 (336 atoms): 1,550 s on 16 vCPUs (AMD EPYC).", "r²SCAN+rVV10 potentials and edges of a bulk crystal in our DFT code, 2 runs (8 to 18 atoms): 8 to 9 s each on 16 vCPUs (AMD EPYC, Intel Xeon).", "HSE06 band edges of a bulk crystal in our DFT code, 2 runs (8 to 18 atoms): 14 to 17 s each on 16 vCPUs (AMD EPYC, Intel Xeon).", "r²SCAN+rVV10 relaxation of a slab in our DFT code, 3 runs (144 to 336 atoms): 152 to 3,685 s each on 16 vCPUs (AMD EPYC).", "r²SCAN+rVV10 single point of a slab in our DFT code, 3 runs (144 to 336 atoms): 73 to 845 s each on 16 vCPUs (AMD EPYC, Intel Xeon)."]}